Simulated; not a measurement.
{"formula": "CrFe2Ni", "space_group": "Cmm2", "property": "magnetocrystalline anisotropy and orbital moments", "method": {"name": "r²SCAN with spin–orbit coupling, in the projected form, by second variation, summed by tetrahedra", "program": "dft", "known_error": "On 20 ferromagnetic metals in our tests, given their measured structures and orders, it had the measured easy direction for 16 and the anisotropy constant within a factor of two for 10, but another order can reverse its sign. r²SCAN has no unique form for spins that can tilt. On 60 random magnets with small cells, in the DFT code but with smearing, older PAW data and coarser k-meshes, the spin–orbit part in its multicollinear form, which we trust less, differed from the projected form's by a median of 21%, and had the other sign for 6. In the projected form, second variation came within 10% of self-consistent runs for 56 of the 58 of those that had both."}, "notes": ["The anisotropy field is 2K/M, the magnetic hardness is √(K/μ₀M²), and the bound on the energy product is for a coercivity as large as that field.", "The anisotropy is for 0 K, and includes the dipolar energy. We haven't tested the orbital moments against measurements.", "An element's sites are numbered as they come in the structure.", "The remaining notes are on the crystal's structure and ground state.", "r²SCAN puts the magnetic metals Cr, Fe and Co too low in energy beside many of their compounds, so one that has been made can seem unstable, most of all where that element is among its competing phases.", "r²SCAN can give a metal moments that are too large, or that the real one lacks, and can choose the wrong order."], "caution": "The crystal's structure or ground state is in some doubt; see the notes after the results.", "values": {"anisotropy_constant_MJ_per_m3": 0.29, "anisotropy_energy_meV_per_magnetic_atom": 0.04, "easy_axis": "b", "hard_axis": "a", "direction_is_clear_of_the_k_point_error": true, "anisotropy_field_T": 0.53, "magnetic_hardness_parameter": 0.44, "bound_on_the_energy_product_kJ_per_m3": 351, "spin_magnetisation_T": 1.36, "orbital_moments_μB": {"spins along b": {"Cr": -0.01, "Fe1": 0.046, "Fe2": 0.046, "Ni": 0.031}, "spins along c": {"Cr": 0.001, "Fe1": 0.049, "Fe2": 0.045, "Ni": 0.027}}}, "structure": {"cell": {"a": 3.014, "b": 3.829, "c": 7.829}, "sites": [["Cr", "2a", 0, 0, 0], ["Fe", "2a", 0, 0, 0.488], ["Fe", "2b", 0, 0.5, 0.743], ["Ni", "2b", 0, 0.5, 0.2421]], "relaxed_in": "r²SCAN", "starting_structure": "a calculated one from the Alexandria database"}, "ground_state": {"method": "r²SCAN", "program": "dft", "energy_above_hull_meV_per_atom": 189, "magnetic_order": "ferrimagnetic"}, "notes_on_the_results": {"notes": ["Spin–orbit coupling is added to the collinear state by second variation. In r²SCAN the spin moments within atomic spheres are Cr −0.32, Fe1 2.83, Fe2 2.66, Ni 0.48 μB. The magnetic atoms are taken to be those of Fe1 and Fe2.", "The easiest direction is b. Spins along c cost 0.040 meV per magnetic atom more, and along a, the hardest, 0.094. The barrier between the first two is K = 0.286 MJ/m³, to within about 0.033 from the k-points and how they are summed.", "In meV per magnetic atom, the energy along c less that along b is made of −0.055 from spin–orbit coupling in second variation with smearing, −0.001 from removing the smearing and +0.097 from the dipolar fields between the atoms (without a sample's shape). Half the change in each element's spin–orbit energy is Cr +0.017, Fe −0.112, Ni +0.041. That splits what two elements cause together equally between them, and would add up to the first part if second order were exact.", "Orbital moments are means over a site's atoms, projected on orthogonalised (Löwdin) atomic orbitals, in second variation, and positive where parallel to the atom's spin.", "The dipolar part is summed over the spin density of the run without spin–orbit coupling. It leaves out each atom's field on itself, taking an atom to be all the points that lie nearest to it.", "In its projected form, r²SCAN sees the spin density only along the direction that is being tested, so a tilt of the spins away from that direction has no exchange field.", "The finest k-mesh has 30,375 points. The directions' energies are summed on it by tetrahedra, which have no smearing but converge more slowly with the k-mesh. The density, the spin and orbital moments and the elements' shares have a Gaussian smearing of 0.1 eV. The PAW data and the cutoff, of 561 eV, are the defaults of the DFT code.", "The remaining notes are on the crystal's structure and ground state.", "Another structure of this formula, one from Alexandria in space group I4/mmm, lies 99 meV per atom below the crystal."]}, "run_times": {"this_property": ["r²SCAN single point (4 atoms, 1,125 k-points, spin-polarised): 54 s on 4 vCPUs (Intel Xeon).", "NumPy and SciPy, dipolar sum over the spin density: 2 s on 4 vCPUs (Intel Xeon).", "r²SCAN single point with force-theorem magnetic anisotropy, continued from the converged state, 2 runs (4 atoms, 1,125 k-points, spin-polarised): 7.8 min (9,000-point k-mesh for the non-self-consistent bands) and 18 min (30,375-point k-mesh for the non-self-consistent bands) on 4 vCPUs (Intel Xeon).", "Together these used 1.8 vCPU-hours."]}}